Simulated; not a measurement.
{"material": "amorphous Sc₀.₅Tb₀.₅O₁.₀₉N₀.₂₇ on InP", "family": "amorphous insulators on silicon, germanium and other cubic channels", "design": {"channel": "InP", "host": "Tb", "guest": "Sc", "share": 0.5, "nitrogen": 0.2}, "what": "one periodic stack of amorphous Sc₀.₅Tb₀.₅O₁.₀₉N₀.₂₇ and InP(001), with two interfaces", "formula": "In48Sc30Tb30N18O75P40", "method": "A stack is periodic, with two abrupt interfaces on InP(001), and has no native oxide, interlayer, hydrogen or fixed charge. Both of the channel's faces end in In. The insulator has just enough extra anions to take the electrons of the faces' cut bonds. The insulator was melted and quenched between the faces by the learned potential PET-MAD, with every mass set to 25 u, under restraints that keep the channel whole, its back bonds free of anions, the anions apart and the film unpolarised. Then r²SCAN relaxed it for up to about eight steps at one k-point, with the channel's inner planes held, and lined up the two sides by the potentials at their atoms. The insulator's edges are medians over 6 cells of the glass alone, which PET-MAD quenched and r²SCAN relaxed. They are from PBE0 with 1/ε∞ of exact exchange, in one snapshot of PET-MAD's zero-point and 300 K vibrations. The channel's edges are HSE06's at r²SCAN's lattice, with the valence edge raised as spin–orbit coupling raises r²SCAN's. The code is our DFT code, but for the channel's lattice and spin–orbit shift and the glass's ε∞, which are VASP's.", "check_against_measurements": {"summary": "This method failed its check, against internal photoemission from one group on 12 channels and photoemission from seven groups on silicon. Between channels, a change in the insulator's conduction edge over the channel's valence edge was 0.68 eV off (root mean square), where 0.5 was allowed and predicting no change gives 0.70. A change of insulator was 0.69 eV off for electrons, against 0.64, and 0.87 for holes, against 0.92. Without silica, both were about twice as far off as predicting no change. Against internal photoemission, the conduction edges of insulators other than silica lay 0.5 eV too low on silicon, on average, and 0.5 eV too high on germanium. Barriers for holes were 0.7 eV too high on average, and Al₂O₃'s and HfO₂'s on silicon 0.9 to 2.3 eV too high. Nine of the alloy channels weren't compared, SiGe among them. The channel's gap, which the barrier for electrons subtracts, is unchecked, as are the density, the permittivity and the bonds.", "properties": {}}, "known_limit": "Where our DFT code holds a lanthanide's 4f shell in the core, it uses pslibrary's PAW files with an added f projector. That projector was set by agreement with VASP, so a repeat in VASP isn't wholly independent.", "caveats": ["The potential feels no long-range field, and it sets where the ions near the interface end up, and so the interface's dipole. Melting eight pairs again in r²SCAN moved their mean barriers by up to 0.7 eV, and the standard errors leave that out.", "A stack has a gap if r²SCAN gives it over 0.3 eV at its one k-point. The others are averaged in, and the mean is unsound if they are the majority.", "The learned potential treated Tb as Y. DFT has Tb with its 4f shell in the core, so the edges leave out any 4f levels.", "By our own rule, a cell is partly crystallised if its cations' strongest Bragg peak is over half a perfect crystal's. Glassy ones have 0.15 to 0.4 of it, and some lie between.", "The hybrid's gaps of these glasses can miss those of real films by about 2 eV either way. Silica's is 9.9 eV against a measured 8.9 (Afanas'ev and Stesmans, 2000)."], "this_stack": {"electron_barrier_ev": 1.649, "hole_barrier_ev": 1.094, "r2scan_gap_at_one_k_point_ev": 1.341}, "mean_of_all_stacks": {"electron_barrier_ev": 1.985, "hole_barrier_ev": 0.758, "percent_with_a_gap": 90.0}, "partly_crystallised": false, "strongest_bragg_peak_of_the_cations": 0.164, "mean_atom_of_the_channel_faces": {"bonds_to_insulator_anions": 2.062, "bonds_to_insulator_cations": 0.188, "bonds_along_the_face": 0.25, "share_with_under_four_bonds": 0.0}, "largest_force_left_ev_angstrom": 0.465, "quench_ps": 13.8, "structure_from_learned_potential": {"lattice_angstrom": [[11.81, 0.0, 0.0], [0.0, 11.81, 0.0], [0.0, 0.0, 32.949]], "sites_fractional": [["In", 0.9494, 0.958, 0.4551], ["In", 0.2904, 0.28, 0.4547], ["In", 0.9927, 0.5063, 0.4436], ["In", 0.2326, 0.7279, 0.4413], ["In", 0.5351, 0.0192, 0.4471], ["In", 0.7805, 0.2739, 0.4494], ["In", 0.5164, 0.5216, 0.4525], ["In", 0.7417, 0.7643, 0.4455], ["P", 0.133, 0.3747, 0.4059], ["P", 0.3854, 0.1314, 0.4071], ["P", 0.1216, 0.8832, 0.4047], ["P", 0.3822, 0.6233, 0.4038], ["P", 0.6326, 0.3827, 0.4069], ["P", 0.8874, 0.1249, 0.4077], ["P", 0.6255, 0.8833, 0.3982], ["P", 0.8676, 0.6352, 0.4024], ["In", 0.0073, 0.2517, 0.3593], ["In", 0.2523, 0.0038, 0.3595], ["In", 0.0034, 0.7544, 0.358], ["In", 0.251, 0.4996, 0.3582], ["In", 0.5063, 0.2551, 0.3592], ["In", 0.7588, 0.0094, 0.3578], ["In", 0.4999, 0.7526, 0.357], ["In", 0.751, 0.5032, 0.3578], ["P", 0.125, 0.125, 0.3136], ["P", 0.375, 0.375, 0.3136], ["P", 0.125, 0.625, 0.3136], ["P", 0.375, 0.875, 0.3136], ["P", 0.625, 0.125, 0.3136], ["P", 0.875, 0.375, 0.3136], ["P", 0.625, 0.625, 0.3136], ["P", 0.875, 0.875, 0.3136], ["In", 0.0, 0.0, 0.2688], ["In", 0.25, 0.25, 0.2688], ["In", 0.0, 0.5, 0.2688], ["In", 0.25, 0.75, 0.2688], ["In", 0.5, 0.0, 0.2688], ["In", 0.75, 0.25, 0.2688], ["In", 0.5, 0.5, 0.2688], ["In", 0.75, 0.75, 0.2688], ["P", 0.125, 0.375, 0.224], ["P", 0.375, 0.125, 0.224], ["P", 0.125, 0.875, 0.224], ["P", 0.375, 0.625, 0.224], ["P", 0.625, 0.375, 0.224], ["P", 0.875, 0.125, 0.224], ["P", 0.625, 0.875, 0.224], ["P", 0.875, 0.625, 0.224], ["In", 0.0, 0.25, 0.1792], ["In", 0.25, 0.0, 0.1792], ["In", 0.0, 0.75, 0.1792], ["In", 0.25, 0.5, 0.1792], ["In", 0.5, 0.25, 0.1792], ["In", 0.75, 0.0, 0.1792], ["In", 0.5, 0.75, 0.1792], ["In", 0.75, 0.5, 0.1792], ["P", 0.125, 0.125, 0.1344], ["P", 0.375, 0.375, 0.1344], ["P", 0.125, 0.625, 0.1344], ["P", 0.375, 0.875, 0.1344], ["P", 0.625, 0.125, 0.1344], ["P", 0.875, 0.375, 0.1344], ["P", 0.625, 0.625, 0.1344], ["P", 0.875, 0.875, 0.1344], ["In", 0.9996, 0.0025, 0.0899], ["In", 0.2567, 0.2452, 0.0864], ["In", 0.9968, 0.5029, 0.0902], ["In", 0.2523, 0.7503, 0.09], ["In", 0.4957, 0.0042, 0.0872], ["In", 0.7495, 0.2521, 0.0889], ["In", 0.5015, 0.4934, 0.0888], ["In", 0.7543, 0.7495, 0.0903], ["P", 0.1235, 0.3799, 0.0435], ["P", 0.3804, 0.1258, 0.0331], ["P", 0.1418, 0.8931, 0.0466], ["P", 0.3829, 0.6269, 0.0443], ["P", 0.6252, 0.3659, 0.0388], ["P", 0.8758, 0.1275, 0.0414], ["P", 0.6283, 0.8738, 0.047], ["P", 0.8889, 0.6361, 0.0419], ["In", 0.0133, 0.2451, 0.9994], ["In", 0.2762, 0.9716, 0.9882], ["In", 0.0178, 0.7851, 0.9996], ["In", 0.2299, 0.5342, 0.0038], ["In", 0.5377, 0.2128, 0.9839], ["In", 0.7456, 0.9951, 0.0003], ["In", 0.5154, 0.7493, 0.9983], ["In", 0.722, 0.5378, 0.0096], ["O", 0.571, 0.1905, 0.5565], ["O", 0.7264, 0.1782, 0.7222], ["O", 0.841, 0.7954, 0.809], ["O", 0.9331, 0.63, 0.9087], ["Tb", 0.898, 0.5176, 0.7597], ["Tb", 0.5125, 0.9231, 0.9104], ["Tb", 0.3433, 0.3722, 0.6504], ["O", 0.9675, 0.8519, 0.5775], ["O", 0.6263, 0.0697, 0.9615], ["Sc", 0.7707, 0.0212, 0.6964], ["N", 0.0626, 0.9313, 0.5025], ["O", 0.8016, 0.0867, 0.8853], ["N", 0.6386, 0.7884, 0.8948], ["Tb", 0.8077, 0.7663, 0.9269], ["O", 0.5392, 0.32, 0.83], ["O", 0.2712, 0.7977, 0.5006], ["Sc", 0.11, 0.2547, 0.886], ["N", 0.527, 0.9575, 0.507], ["Tb", 0.3599, 0.6487, 0.8563], ["O", 0.8952, 0.6489, 0.531], ["Tb", 0.9609, 0.3711, 0.5764], ["N", 0.4009, 0.8504, 0.965], ["O", 0.9377, 0.2574, 0.6267], ["Tb", 0.7782, 0.9923, 0.8273], ["N", 0.1675, 0.9287, 0.9355], ["Tb", 0.0654, 0.0446, 0.7067], ["O", 0.2994, 0.3783, 0.7714], ["Tb", 0.5552, 0.8664, 0.74], ["Tb", 0.3619, 0.0875, 0.721], ["Sc", 0.8208, 0.1285, 0.6185], ["Tb", 0.7239, 0.3512, 0.6907], ["N", 0.802, 0.8884, 0.4876], ["Sc", 0.6363, 0.3396, 0.5828], ["O", 0.7897, 0.4209, 0.5743], ["O", 0.1702, 0.6636, 0.8829], ["Sc", 0.8906, 0.836, 0.7527], ["Sc", 0.6001, 0.6219, 0.9121], ["O", 0.1933, 0.1339, 0.7501], ["O", 0.1334, 0.2723, 0.8194], ["O", 0.2857, 0.5441, 0.6286], ["O", 0.2903, 0.068, 0.8295], ["O", 0.5306, 0.0695, 0.8677], ["O", 0.3798, 0.9253, 0.7612], ["O", 0.0327, 0.7155, 0.6486], ["O", 0.4135, 0.3955, 0.4813], ["Sc", 0.5493, 0.1192, 0.649], ["O", 0.9911, 0.2315, 0.7229], ["O", 0.1293, 0.8825, 0.827], ["O", 0.2417, 0.6899, 0.7193], ["Tb", 0.8689, 0.5937, 0.6587], ["O", 0.0228, 0.2016, 0.9409], ["Tb", 0.3553, 0.6733, 0.6693], ["O", 0.5342, 0.691, 0.6463], ["Tb", 0.7591, 0.5219, 0.5184], ["O", 0.9076, 0.8692, 0.8843], ["O", 0.8347, 0.0818, 0.5604], ["O", 0.229, 0.0231, 0.6753], ["Tb", 0.3378, 0.2587, 0.824], ["O", 0.4608, 0.152, 0.7771], ["Sc", 0.0972, 0.5601, 0.9208], ["Tb", 0.6051, 0.8596, 0.6218], ["O", 0.6823, 0.2437, 0.6341], ["N", 0.9095, 0.6718, 0.7223], ["Tb", 0.2359, 0.9845, 0.4914], ["Sc", 0.2278, 0.2116, 0.5461], ["Sc", 0.4594, 0.0079, 0.8159], ["N", 0.6048, 0.9065, 0.8035], ["N", 0.9006, 0.3853, 0.4844], ["Sc", 0.578, 0.571, 0.6976], ["O", 0.4316, 0.2152, 0.6743], ["Sc", 0.2628, 0.7847, 0.9311], ["Tb", 0.2913, 0.9596, 0.62], ["O", 0.6566, 0.154, 0.4761], ["O", 0.0666, 0.4481, 0.7611], ["Tb", 0.1436, 0.4772, 0.8211], ["Sc", 0.139, 0.6125, 0.6135], ["Sc", 0.2254, 0.9645, 0.8725], ["N", 0.3547, 0.8437, 0.8772], ["Tb", 0.02, 0.0253, 0.556], ["O", 0.9595, 0.5693, 0.8239], ["O", 0.7627, 0.3693, 0.862], ["O", 0.7962, 0.7641, 0.6251], ["Sc", 0.8131, 0.7707, 0.5617], ["Sc", 0.3155, 0.7343, 0.5566], ["Tb", 0.9596, 0.0261, 0.9171], ["Sc", 0.9351, 0.8538, 0.6367], ["N", 0.0694, 0.8649, 0.7364], ["O", 0.7226, 0.1675, 0.8073], ["Sc", 0.7137, 0.0143, 0.5203], ["Tb", 0.3709, 0.3983, 0.9124], ["O", 0.273, 0.2517, 0.8903], ["Tb", 0.3972, 0.5376, 0.7638], ["Sc", 0.8767, 0.4938, 0.8711], ["Tb", 0.098, 0.0734, 0.8049], ["Sc", 0.0147, 0.3413, 0.6727], ["O", 0.8803, 0.8937, 0.9701], ["O", 0.263, 0.6378, 0.799], ["O", 0.4695, 0.0133, 0.6092], ["N", 0.2391, 0.0351, 0.56], ["O", 0.1652, 0.1542, 0.4759], ["Sc", 0.6413, 0.4566, 0.8265], ["Tb", 0.2358, 0.8143, 0.7728], ["Sc", 0.1572, 0.3083, 0.7465], ["O", 0.6701, 0.6575, 0.5595], ["Tb", 0.3032, 0.4692, 0.5445], ["O", 0.621, 0.3967, 0.5208], ["Tb", 0.6585, 0.7399, 0.8287], ["O", 0.0453, 0.2187, 0.5452], ["Tb", 0.0589, 0.7334, 0.5195], ["O", 0.1814, 0.3376, 0.6854], ["O", 0.6817, 0.8842, 0.5612], ["Sc", 0.5363, 0.6006, 0.5915], ["N", 0.6599, 0.6547, 0.9693], ["O", 0.2246, 0.4617, 0.9469], ["N", 0.607, 0.4227, 0.7424], ["O", 0.518, 0.9951, 0.6922], ["O", 0.4754, 0.7955, 0.5757], ["N", 0.9125, 0.0361, 0.7743], ["O", 0.7179, 0.5815, 0.8659], ["O", 0.6999, 0.518, 0.661], ["O", 0.0438, 0.4253, 0.8833], ["Tb", 0.6579, 0.211, 0.8781], ["Sc", 0.602, 0.2524, 0.7752], ["Tb", 0.0019, 0.7509, 0.8494], ["O", 0.6269, 0.6502, 0.4782], ["O", 0.3134, 0.4537, 0.852], ["O", 0.6954, 0.0189, 0.6412], ["O", 0.0956, 0.638, 0.4648], ["O", 0.0165, 0.4854, 0.6255], ["N", 0.1788, 0.6204, 0.555], ["Sc", 0.0515, 0.2766, 0.4874], ["O", 0.4411, 0.5767, 0.9113], ["O", 0.889, 0.4341, 0.6962], ["O", 0.2658, 0.7761, 0.618], ["Sc", 0.0754, 0.7146, 0.7081], ["O", 0.1355, 0.6681, 0.9713], ["O", 0.4262, 0.6086, 0.5427], ["Sc", 0.5356, 0.2668, 0.5015], ["O", 0.5093, 0.4359, 0.602], ["O", 0.2797, 0.3225, 0.5864], ["Sc", 0.4537, 0.065, 0.5497], ["O", 0.7433, 0.8757, 0.7213], ["O", 0.1869, 0.3613, 0.5072], ["O", 0.5306, 0.2981, 0.9292], ["O", 0.4224, 0.5043, 0.6942], ["Sc", 0.854, 0.1917, 0.7641], ["O", 0.5207, 0.5991, 0.8177], ["N", 0.9187, 0.0164, 0.66], ["O", 0.3784, 0.1823, 0.5114], ["N", 0.7178, 0.4142, 0.769], ["O", 0.0738, 0.0879, 0.8702], ["Sc", 0.5673, 0.7854, 0.526], ["O", 0.5006, 0.6908, 0.7318]]}, "structure_after_r2scan": {"lattice_angstrom": [[11.81, 0.0, 0.0], [0.0, 11.81, 0.0], [0.0, 0.0, 32.949]], "sites_fractional": [["In", 0.9353, 0.9477, 0.4581], ["In", 0.2783, 0.2698, 0.4574], ["In", 0.981, 0.4962, 0.4459], ["In", 0.2204, 0.7185, 0.4452], ["In", 0.5267, 0.0025, 0.446], ["In", 0.7692, 0.266, 0.4531], ["In", 0.5078, 0.5015, 0.4513], ["In", 0.7277, 0.7519, 0.45], ["P", 0.1282, 0.3715, 0.408], ["P", 0.3808, 0.1275, 0.4082], ["P", 0.1161, 0.878, 0.4068], ["P", 0.3744, 0.6187, 0.4061], ["P", 0.632, 0.376, 0.4058], ["P", 0.8799, 0.1186, 0.4099], ["P", 0.6248, 0.8719, 0.398], ["P", 0.8616, 0.6307, 0.4045], ["In", 0.0032, 0.246, 0.3613], ["In", 0.2482, 0.0002, 0.3609], ["In", 0.9996, 0.7501, 0.3594], ["In", 0.2468, 0.4959, 0.3592], ["In", 0.5025, 0.2504, 0.3598], ["In", 0.7551, 0.0052, 0.3587], ["In", 0.494, 0.7459, 0.3576], ["In", 0.7492, 0.501, 0.358], ["P", 0.125, 0.125, 0.3136], ["P", 0.375, 0.375, 0.3136], ["P", 0.125, 0.625, 0.3136], ["P", 0.375, 0.875, 0.3136], ["P", 0.625, 0.125, 0.3136], ["P", 0.875, 0.375, 0.3136], ["P", 0.625, 0.625, 0.3136], ["P", 0.875, 0.875, 0.3136], ["In", 0.0, 0.0, 0.2688], ["In", 0.25, 0.25, 0.2688], ["In", 0.0, 0.5, 0.2688], ["In", 0.25, 0.75, 0.2688], ["In", 0.5, 0.0, 0.2688], ["In", 0.75, 0.25, 0.2688], ["In", 0.5, 0.5, 0.2688], ["In", 0.75, 0.75, 0.2688], ["P", 0.125, 0.375, 0.224], ["P", 0.375, 0.125, 0.224], ["P", 0.125, 0.875, 0.224], ["P", 0.375, 0.625, 0.224], ["P", 0.625, 0.375, 0.224], ["P", 0.875, 0.125, 0.224], ["P", 0.625, 0.875, 0.224], ["P", 0.875, 0.625, 0.224], ["In", 0.0, 0.25, 0.1792], ["In", 0.25, 0.0, 0.1792], ["In", 0.0, 0.75, 0.1792], ["In", 0.25, 0.5, 0.1792], ["In", 0.5, 0.25, 0.1792], ["In", 0.75, 0.0, 0.1792], ["In", 0.5, 0.75, 0.1792], ["In", 0.75, 0.5, 0.1792], ["P", 0.125, 0.125, 0.1344], ["P", 0.375, 0.375, 0.1344], ["P", 0.125, 0.625, 0.1344], ["P", 0.375, 0.875, 0.1344], ["P", 0.625, 0.125, 0.1344], ["P", 0.875, 0.375, 0.1344], ["P", 0.625, 0.625, 0.1344], ["P", 0.875, 0.875, 0.1344], ["In", 0.9969, 0.0055, 0.0885], ["In", 0.2501, 0.2493, 0.0851], ["In", 0.9968, 0.5039, 0.0877], ["In", 0.2547, 0.7446, 0.09], ["In", 0.4969, 0.003, 0.0875], ["In", 0.7504, 0.2492, 0.0883], ["In", 0.5043, 0.4894, 0.0879], ["In", 0.7642, 0.7401, 0.0887], ["P", 0.1088, 0.3676, 0.0423], ["P", 0.3831, 0.1252, 0.0345], ["P", 0.1425, 0.8884, 0.0493], ["P", 0.3784, 0.6172, 0.0437], ["P", 0.6268, 0.3656, 0.0397], ["P", 0.878, 0.1334, 0.041], ["P", 0.6305, 0.8683, 0.0497], ["P", 0.8975, 0.6419, 0.0388], ["In", 0.945, 0.2997, 0.9896], ["In", 0.2862, 0.9605, 0.9943], ["In", 0.0522, 0.8125, 0.9864], ["In", 0.2149, 0.523, 0.0059], ["In", 0.5421, 0.2139, 0.987], ["In", 0.746, 0.9964, 0.0051], ["In", 0.5291, 0.7314, 0.0032], ["In", 0.7648, 0.501, 0.002], ["O", 0.5699, 0.151, 0.5524], ["O", 0.6917, 0.1615, 0.722], ["O", 0.8167, 0.7839, 0.8125], ["O", 0.9196, 0.616, 0.9105], ["Tb", 0.8713, 0.4925, 0.7622], ["Tb", 0.516, 0.9196, 0.9157], ["Tb", 0.3122, 0.3447, 0.6589], ["O", 0.9467, 0.8365, 0.5795], ["O", 0.6279, 0.0688, 0.963], ["Sc", 0.7551, 0.998, 0.7037], ["N", 0.046, 0.923, 0.5058], ["O", 0.7746, 0.0701, 0.8832], ["N", 0.6335, 0.777, 0.9], ["Tb", 0.8022, 0.751, 0.9358], ["O", 0.5186, 0.3065, 0.8316], ["O", 0.2556, 0.785, 0.5045], ["Sc", 0.0922, 0.2393, 0.8916], ["N", 0.5172, 0.9349, 0.5045], ["Tb", 0.3404, 0.6356, 0.857], ["O", 0.8763, 0.6367, 0.5327], ["Tb", 0.9359, 0.3537, 0.5806], ["N", 0.4164, 0.8441, 0.9708], ["O", 0.9074, 0.2413, 0.6312], ["Tb", 0.7412, 0.9769, 0.8254], ["N", 0.173, 0.895, 0.9445], ["Tb", 0.0357, 0.0226, 0.7117], ["O", 0.2778, 0.3535, 0.7746], ["Tb", 0.5241, 0.8428, 0.7421], ["Tb", 0.3337, 0.0658, 0.7255], ["Sc", 0.7956, 0.107, 0.6228], ["Tb", 0.692, 0.3333, 0.6899], ["N", 0.7913, 0.8733, 0.4924], ["Sc", 0.6212, 0.307, 0.5791], ["O", 0.7624, 0.4103, 0.5777], ["O", 0.1436, 0.6239, 0.8745], ["Sc", 0.8564, 0.8124, 0.7542], ["Sc", 0.5823, 0.6135, 0.9179], ["O", 0.166, 0.1125, 0.7544], ["O", 0.1166, 0.2509, 0.8242], ["O", 0.2633, 0.5161, 0.6302], ["O", 0.2689, 0.0468, 0.8371], ["O", 0.5148, 0.0576, 0.8687], ["O", 0.352, 0.9064, 0.766], ["O", 0.0043, 0.6976, 0.6514], ["O", 0.4126, 0.3728, 0.4813], ["Sc", 0.5291, 0.1041, 0.6566], ["O", 0.9633, 0.2163, 0.7274], ["O", 0.1169, 0.86, 0.8316], ["O", 0.2089, 0.6736, 0.7183], ["Tb", 0.8416, 0.576, 0.6587], ["O", 0.9904, 0.1985, 0.9401], ["Tb", 0.3327, 0.6508, 0.6714], ["O", 0.5105, 0.6765, 0.6471], ["Tb", 0.7421, 0.508, 0.5194], ["O", 0.9013, 0.8521, 0.8904], ["O", 0.8164, 0.0683, 0.5643], ["O", 0.2017, 0.0036, 0.6791], ["Tb", 0.3216, 0.2419, 0.8295], ["O", 0.4364, 0.1306, 0.7821], ["Sc", 0.0822, 0.5461, 0.9221], ["Tb", 0.5834, 0.8489, 0.6267], ["O", 0.6546, 0.2249, 0.634], ["N", 0.8761, 0.6472, 0.7239], ["Tb", 0.2205, 0.9748, 0.4954], ["Sc", 0.2195, 0.1944, 0.5516], ["Sc", 0.4338, 0.986, 0.8206], ["N", 0.5774, 0.8842, 0.8063], ["N", 0.8926, 0.3758, 0.4879], ["Sc", 0.555, 0.5546, 0.7011], ["O", 0.415, 0.2002, 0.6849], ["Sc", 0.2977, 0.7552, 0.9395], ["Tb", 0.2801, 0.9433, 0.6249], ["O", 0.6467, 0.1337, 0.4735], ["O", 0.043, 0.4293, 0.7655], ["Tb", 0.1242, 0.4649, 0.8261], ["Sc", 0.1192, 0.5975, 0.6168], ["Sc", 0.2073, 0.9327, 0.8809], ["N", 0.3496, 0.8284, 0.8834], ["Tb", 0.0049, 0.0126, 0.5609], ["O", 0.9274, 0.5507, 0.8261], ["O", 0.7483, 0.3517, 0.8605], ["O", 0.7699, 0.7502, 0.6261], ["Sc", 0.7912, 0.7622, 0.5616], ["Sc", 0.296, 0.7251, 0.5621], ["Tb", 0.9214, 0.0254, 0.9188], ["Sc", 0.9106, 0.8359, 0.6381], ["N", 0.0369, 0.8407, 0.7412], ["O", 0.6983, 0.154, 0.8073], ["Sc", 0.694, 0.0029, 0.523], ["Tb", 0.3548, 0.389, 0.9161], ["O", 0.2586, 0.2417, 0.895], ["Tb", 0.3831, 0.5078, 0.7682], ["Sc", 0.8582, 0.4766, 0.8751], ["Tb", 0.0934, 0.054, 0.813], ["Sc", 0.9862, 0.3224, 0.6771], ["O", 0.8731, 0.8987, 0.9715], ["O", 0.2493, 0.6163, 0.7982], ["O", 0.448, 0.025, 0.6132], ["N", 0.2151, 0.0161, 0.5648], ["O", 0.1514, 0.1469, 0.4778], ["Sc", 0.6244, 0.44, 0.8295], ["Tb", 0.2098, 0.7898, 0.7736], ["Sc", 0.1307, 0.2878, 0.7528], ["O", 0.6524, 0.647, 0.5618], ["Tb", 0.3032, 0.4549, 0.5586], ["O", 0.6241, 0.3571, 0.5162], ["Tb", 0.6424, 0.722, 0.8343], ["O", 0.0343, 0.2084, 0.5495], ["Tb", 0.0415, 0.7219, 0.523], ["O", 0.1529, 0.3157, 0.691], ["O", 0.6568, 0.8738, 0.5643], ["Sc", 0.5478, 0.5662, 0.6005], ["N", 0.6611, 0.6294, 0.9717], ["O", 0.2061, 0.4454, 0.9489], ["N", 0.5827, 0.4103, 0.7437], ["O", 0.4738, 0.9596, 0.6908], ["O", 0.4385, 0.8292, 0.5766], ["N", 0.8581, 0.0085, 0.7628], ["O", 0.6913, 0.5591, 0.8723], ["O", 0.6614, 0.5028, 0.6569], ["O", 0.0261, 0.4093, 0.8855], ["Tb", 0.637, 0.2008, 0.8803], ["Sc", 0.5737, 0.2368, 0.7763], ["Tb", 0.9793, 0.7319, 0.8518], ["O", 0.6156, 0.6276, 0.4801], ["O", 0.3054, 0.4396, 0.8539], ["O", 0.6712, 0.0036, 0.6483], ["O", 0.0806, 0.6308, 0.467], ["O", 0.9934, 0.4685, 0.629], ["N", 0.163, 0.6053, 0.559], ["Sc", 0.0487, 0.2726, 0.4934], ["O", 0.4088, 0.5895, 0.9189], ["O", 0.8556, 0.4165, 0.6968], ["O", 0.2436, 0.756, 0.6223], ["Sc", 0.0435, 0.6933, 0.7108], ["O", 0.1454, 0.6589, 0.9685], ["O", 0.4215, 0.6112, 0.5559], ["Sc", 0.5217, 0.2341, 0.5], ["O", 0.4914, 0.4085, 0.5932], ["O", 0.2687, 0.2958, 0.5948], ["Sc", 0.4433, 0.0297, 0.552], ["O", 0.708, 0.8464, 0.7202], ["O", 0.1911, 0.3462, 0.5145], ["O", 0.5199, 0.2915, 0.9305], ["O", 0.404, 0.4818, 0.6959], ["Sc", 0.8219, 0.1739, 0.7634], ["O", 0.5042, 0.5811, 0.8209], ["N", 0.8963, 0.9966, 0.6623], ["O", 0.3642, 0.1519, 0.5157], ["N", 0.6883, 0.3954, 0.7695], ["O", 0.0624, 0.0667, 0.8777], ["Sc", 0.5384, 0.7701, 0.5322], ["O", 0.4664, 0.6695, 0.7332]]}, "definitions": "The barrier for holes is the channel's valence edge less the insulator's, and that for electrons is the insulator's conduction edge less the channel's. By our own rule, the glass's valence edge passes over one filled level for every 20 anions, which in oxides usually puts it 0.2 to 0.7 eV under the highest, and with nitrogen can put it further. Its conduction edge passes over up to as many empty levels that are spread over fewer than ten atoms.", "run_times": ["r²SCAN and HSE06 on the channel's crystal in our DFT code (8 atoms): 28 s on 16 vCPUs (AMD EPYC).", "melt, quench and vibrations of the glass with PET-MAD, 6 runs (104 atoms): 1,867 to 4,102 s each on 4 vCPUs (AMD EPYC).", "r²SCAN relaxation of the glass in our DFT code, 6 runs (104 atoms): 170 to 653 s each on 16 vCPUs (AMD EPYC, Intel Xeon).", "levels of the glass in our DFT code, once with HSE06 and twice with dielectric-dependent PBE0, 6 runs (104 atoms): 413 to 1,219 s each on 16 vCPUs (Intel Xeon).", "melt and quench of the insulator on the channel with PET-MAD, 10 runs (241 atoms): 643 to 1,554 s each on 16 vCPUs (AMD EPYC, Intel Xeon).", "r²SCAN relaxation of the stack in our DFT code, 10 runs (241 atoms): 414 to 930 s each on 16 vCPUs (Intel Xeon)."]}